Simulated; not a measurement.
{"material": "amorphous SiO₂/largely crystalline HfO₂ with an oxide layer of 50% Dy and 50% Hg", "family": "dipole layers between amorphous silica and largely crystalline hafnia", "design": {"dopant": "Hg", "codopant": "Dy", "share": 50}, "added_cations_1e14_per_cm2": {"Dy": 3.63, "Hg": 3.63}, "method": "Learned potentials made this structure. NEP89 quenched the two films, and PET-MAD relaxed them, and then, with every mass set to 25 u, melted the middle of the stack at 5000 K, held it at 3200 K for 4.5 ps, cooled it to 1400 K in 9 ps and then to 100 K, and relaxed it. r²SCAN in our DFT code at 500 eV (PAW, Γ point, dipole correction) then relaxed it for up to 12 steps, towards 0.12 eV/Å. Atoms tagged 0 stayed where the potentials put them, and those tagged 2 moved as one body. The undoped stacks' and crystalline oxides' values were calculated beforehand in our DFT code, with the same PAW files. A threshold shift is the vacuum step of a blank, which is the same stack with a layer of HfO₂, less this stack's. The learned potential is poor for open 4f shells, so it melted Y in place of Dy, and only the DFT relaxation tells the two apart. There Dy is trivalent, with its 4f electrons held in the core, so their levels are left out of the gap.", "check_against_measurements": "This method missed its check: for six elements, differences between mean shifts were 0.32 V off, where 0.25 was allowed and predicting no change gives 0.44. That supports a large change's direction, and not its size. The other quantities are unchecked. Measured with Dy alone, in other stacks: about −0.25 V from a 1 nm cap, of which an unknown share reached the interface (Van Elshocht et al., Journal of Vacuum Science and Technology B 27, 209, 2009). No measured shift was compared for Hg.", "limits": "There is no silicon channel, gate metal or fixed charge, and the layer was put at the interface by hand. The potentials have no explicit long-range electrostatics. PET-MAD's energies favour large dipoles more than r²SCAN's do, so it probably exaggerates differences between layers. The slab's free faces can set its gap. The melt's height is fixed by an assumed volume for each oxide, which the added thickness mostly repeats.", "note": "This is one small glass. Its step scatters from glass to glass by 0.6 to 1.2 V, depending on the layer, so only the mean of many is a prediction. A state's shares are as our DFT code divides it among the atoms, and another division would give other shares.", "caution": "Some of these results are doubtful; see the notes after them.", "zero_of_the_shifts": "The blank only adds HfO₂ to HfO₂, which should shift nothing, yet its vacuum step lies 0.26 ± 0.05 V from that of the stack with no layer, for an unknown cause. So the zero of these shifts is unsure by about that much, and those from the blank were mostly more negative than the measured ones.", "r2SCAN": {"vacuum_step_hafnia_less_silica_eV": -0.978, "slab_gap_eV": 1.527, "highest_filled_state_shares": {"O": 0.81, "Si": 0.0, "Hf": 0.03, "Hg": 0.16, "Dy": 0.01}, "lowest_empty_state_shares": {"O": 0.53, "Si": 0.01, "Hf": 0.02, "Hg": 0.43, "Dy": 0.01}, "threshold_shift_V": -0.813, "largest_force_left_eV_per_angstrom": 0.325, "dopants": {"Dy": {"effective_coordination_number": 5.72, "oxygen_bond_angstrom": 2.251, "share_of_its_oxygens_on_Si": 0.33, "share_of_its_oxygens_on_Hf": 0.76}, "Hg": {"effective_coordination_number": 2.64, "oxygen_bond_angstrom": 2.147, "share_of_its_oxygens_on_Si": 0.33, "share_of_its_oxygens_on_Hf": 0.56}}, "Si_O_Si_bridges": 41, "oxygens_on_one_Si": 14, "O_O_bonds": 0}, "structure_from_the_learned_potentials": {"cell_angstrom": [10.5, 10.5, 29.0], "elements": "O O Si O Si O Si O O O O Si O Si O O Si O O O O O O Si O O O O Si O O O Si Si Si O O Si O O Si O Si O O Si Si O O Si O Si Si O Si Si O O O O O O O O O O O Si O O Si Si Hf O O Hf O Hf Hf O O O O O O Hf O Hf O O O O O Hf Hf O Hf Hf O O Hf Hf O O Hf Hf Hf O O Hf O Hf O O O O O O Hf Hf O O O Hf O Hf O O O O O O O O O O O O Hf O O O Hf Hf O Hg O Dy O Dy O Hg O Dy O Dy Hg O O Hg O O", "tags": "111000110001001010101111110011110111101001001100010100001011100110110101222222112212222211212222122111211211212111222212121211211121111121121121111111111111111111", "positions_angstrom": [[4.232, 2.914, 9.56], [2.845, 5.17, 10.001], [1.503, 5.765, 10.636], [10.055, 2.446, 9.032], [4.059, 4.326, 6.082], [10.076, 6.903, 7.874], [2.85, 6.749, 13.139], [10.087, 10.367, 12.775], [9.13, 8.247, 5.995], [6.52, 6.773, 7.837], [8.006, 0.011, 5.927], [5.273, 7.924, 11.497], [5.602, 4.932, 6.016], [1.937, 6.441, 5.774], [1.204, 7.161, 9.821], [5.473, 0.71, 6.665], [6.733, 2.387, 12.087], [7.048, 4.171, 8.069], [7.909, 1.266, 12.358], [9.766, 10.467, 7.78], [9.127, 0.378, 10.257], [6.673, 7.268, 12.038], [5.466, 8.028, 9.878], [3.225, 1.662, 9.508], [5.352, 5.096, 9.674], [7.806, 5.337, 10.438], [3.003, 5.303, 5.236], [2.064, 6.485, 7.4], [9.373, 0.912, 11.782], [9.802, 6.855, 18.059], [1.847, 2.237, 10.113], [6.786, 3.398, 13.304], [3.913, 1.186, 6.509], [7.988, 6.767, 11.175], [6.796, 4.334, 9.692], [3.122, 0.58, 12.967], [1.682, 6.07, 12.204], [9.46, 9.825, 6.29], [6.919, 2.976, 10.555], [7.665, 1.368, 8.122], [1.809, 9.397, 6.032], [8.071, 7.811, 9.894], [6.841, 5.403, 7.014], [6.835, 9.361, 8.041], [3.098, 9.925, 16.227], [0.411, 2.929, 10.32], [6.793, 7.977, 8.896], [0.389, 10.054, 5.506], [3.007, 0.001, 5.799], [4.292, 0.372, 11.921], [3.948, 2.685, 5.79], [3.969, 4.452, 9.147], [1.074, 7.456, 8.235], [0.328, 6.162, 5.469], [9.141, 1.09, 8.796], [9.542, 6.713, 6.347], [2.361, 8.179, 13.771], [3.537, 4.511, 7.563], [3.744, 0.418, 10.375], [5.364, 1.546, 12.088], [0.427, 4.547, 10.441], [3.166, 1.264, 7.954], [1.465, 8.93, 7.594], [3.459, 5.409, 17.665], [4.07, 7.014, 12.063], [2.218, 7.992, 5.27], [3.138, 5.845, 14.449], [8.308, 4.883, 19.137], [8.254, 5.712, 6.234], [10.251, 2.302, 11.666], [6.946, 0.243, 7.171], [4.638, 5.611, 18.787], [9.87, 8.99, 23.326], [2.866, 2.492, 21.758], [8.115, 4.896, 23.753], [8.119, 1.082, 22.238], [9.864, 2.495, 21.755], [4.617, 1.082, 22.241], [10.236, 2.639, 16.307], [0.024, 1.538, 18.057], [2.867, 7.74, 21.741], [1.118, 10.134, 23.758], [1.017, 6.565, 16.078], [8.121, 10.139, 23.759], [9.868, 5.213, 21.938], [6.369, 8.991, 23.33], [6.367, 10.467, 21.949], [1.12, 6.328, 22.221], [4.688, 1.552, 20.143], [8.236, 6.317, 19.973], [4.615, 10.138, 23.764], [9.202, 6.657, 12.222], [9.873, 7.741, 21.738], [2.869, 3.746, 23.339], [6.368, 3.749, 23.334], [8.116, 2.453, 23.71], [2.867, 2.24, 19.527], [9.866, 3.747, 23.337], [9.87, 10.467, 21.943], [4.759, 7.735, 15.52], [9.9, 7.715, 16.305], [2.755, 7.789, 15.872], [4.619, 2.451, 23.714], [4.336, 6.616, 20.073], [6.099, 8.193, 19.45], [1.118, 1.081, 22.237], [7.919, 0.247, 18.125], [9.032, 3.692, 15.049], [1.118, 7.692, 23.697], [9.768, 8.085, 19.614], [1.118, 4.89, 23.755], [10.148, 2.686, 19.714], [0.796, 9.354, 19.379], [9.526, 9.437, 17.516], [6.368, 5.214, 21.933], [8.121, 7.698, 23.692], [6.363, 2.493, 21.754], [2.87, 5.211, 21.941], [2.644, 8.499, 19.741], [8.119, 6.331, 22.219], [6.197, 9.62, 17.838], [4.62, 4.895, 23.755], [1.112, 6.814, 20.104], [2.868, 8.989, 23.329], [1.14, 1.363, 20.268], [4.532, 0.551, 17.4], [1.114, 2.448, 23.711], [4.515, 9.206, 19.877], [5.805, 6.622, 18.178], [7.084, 4.35, 18.241], [6.37, 7.744, 21.74], [2.514, 7.87, 17.902], [8.236, 1.293, 19.855], [1.443, 3.733, 19.52], [1.254, 3.873, 16.531], [0.841, 9.047, 15.768], [4.622, 7.697, 23.692], [9.672, 4.293, 18.375], [6.367, 2.848, 19.609], [2.868, 10.465, 21.945], [6.294, 1.658, 18.01], [7.973, 9.034, 19.646], [4.618, 6.33, 22.22], [1.126, 10.359, 17.4], [8.23, 3.753, 20.322], [5.628, 9.554, 14.912], [0.872, 1.167, 15.633], [3.375, 4.026, 15.944], [3.584, 2.366, 17.548], [1.477, 10.282, 13.991], [8.311, 7.162, 15.273], [8.066, 9.272, 13.803], [4.772, 4.131, 19.488], [6.888, 2.717, 15.46], [2.771, 0.244, 18.62], [1.185, 5.526, 18.147], [9.089, 5.151, 13.631], [5.073, 9.43, 12.093], [8.435, 1.457, 16.527], [6.466, 6.171, 15.792], [5.292, 1.11, 15.565], [5.506, 4.305, 15.829]]}, "structure_after_r2SCAN": {"cell_angstrom": [10.5, 10.5, 29.0], "elements": "O O Si O Si O Si O O O O Si O Si O O Si O O O O O O Si O O O O Si O O O Si Si Si O O Si O O Si O Si O O Si Si O O Si O Si Si O Si Si O O O O O O O O O O O Si O O Si Si Hf O O Hf O Hf Hf O O O O O O Hf O Hf O O O O O Hf Hf O Hf Hf O O Hf Hf O O Hf Hf Hf O O Hf O Hf O O O O O O Hf Hf O O O Hf O Hf O O O O O O O O O O O O Hf O O O Hf Hf O Hg O Dy O Dy O Hg O Dy O Dy Hg O O Hg O O", "tags": "111000110001001010101111110011110111101001001100010100001011100110110101222222112212222211212222122111211211212111222212121211211121111121121121111111111111111111", "positions_angstrom": [[4.231, 2.928, 9.567], [2.836, 5.169, 9.979], [1.505, 5.77, 10.623], [10.055, 2.446, 9.032], [4.059, 4.326, 6.082], [10.076, 6.903, 7.874], [2.853, 6.941, 13.031], [9.884, 10.338, 12.795], [9.13, 8.247, 5.995], [6.52, 6.773, 7.837], [8.006, 0.011, 5.927], [5.353, 8.0, 11.488], [5.602, 4.932, 6.016], [1.937, 6.441, 5.774], [1.198, 7.166, 9.822], [5.473, 0.71, 6.665], [6.715, 2.49, 12.079], [7.048, 4.171, 8.069], [7.847, 1.302, 12.361], [9.766, 10.467, 7.78], [9.079, 0.377, 10.252], [6.762, 7.354, 12.035], [5.487, 8.025, 9.873], [3.24, 1.671, 9.494], [5.354, 5.11, 9.686], [7.809, 5.409, 10.42], [3.003, 5.303, 5.236], [2.064, 6.485, 7.4], [9.298, 0.923, 11.757], [9.845, 7.333, 17.73], [1.852, 2.199, 10.13], [6.815, 3.522, 13.261], [3.913, 1.186, 6.509], [8.046, 6.852, 11.111], [6.81, 4.38, 9.684], [3.2, 0.573, 12.891], [1.729, 6.105, 12.182], [9.46, 9.825, 6.29], [6.977, 3.026, 10.548], [7.665, 1.368, 8.122], [1.809, 9.397, 6.032], [8.105, 7.876, 9.839], [6.841, 5.403, 7.014], [6.835, 9.361, 8.041], [3.513, 10.132, 16.158], [0.423, 2.909, 10.321], [6.793, 7.977, 8.896], [0.389, 10.054, 5.506], [3.007, 0.001, 5.799], [4.375, 0.415, 11.847], [3.948, 2.685, 5.79], [3.977, 4.464, 9.141], [1.074, 7.456, 8.235], [0.328, 6.162, 5.469], [9.141, 1.09, 8.796], [9.542, 6.713, 6.347], [2.297, 8.38, 13.574], [3.537, 4.511, 7.563], [3.802, 0.418, 10.322], [5.339, 1.674, 12.05], [0.443, 4.522, 10.492], [3.166, 1.264, 7.954], [1.465, 8.93, 7.594], [3.526, 5.92, 17.333], [4.087, 7.15, 11.982], [2.218, 7.992, 5.27], [3.195, 6.166, 14.406], [8.33, 5.369, 18.826], [8.254, 5.712, 6.234], [10.271, 2.244, 11.675], [6.946, 0.243, 7.171], [4.71, 6.138, 18.457], [9.914, 9.494, 23.013], [2.91, 2.996, 21.444], [8.159, 5.4, 23.44], [8.162, 1.586, 21.924], [9.908, 2.998, 21.441], [4.661, 1.586, 21.928], [10.39, 2.961, 15.966], [0.069, 1.99, 17.756], [2.91, 8.244, 21.428], [1.162, 10.638, 23.445], [1.008, 6.93, 15.752], [8.165, 10.642, 23.445], [9.912, 5.717, 21.625], [6.412, 9.495, 23.017], [6.41, 10.971, 21.635], [1.164, 6.832, 21.908], [4.752, 1.976, 19.759], [8.197, 6.835, 19.609], [4.658, 10.642, 23.45], [9.357, 6.816, 12.03], [9.917, 8.244, 21.425], [2.912, 4.25, 23.026], [6.411, 4.253, 23.021], [8.16, 2.956, 23.397], [2.858, 2.717, 19.264], [9.91, 4.25, 23.023], [9.913, 10.971, 21.629], [4.846, 8.081, 14.918], [10.004, 8.17, 16.004], [2.851, 8.019, 15.668], [4.663, 2.954, 23.401], [4.378, 7.178, 19.715], [6.274, 8.625, 19.113], [1.162, 1.585, 21.923], [8.087, 0.701, 17.862], [9.071, 4.077, 14.902], [1.162, 8.196, 23.383], [9.865, 8.518, 19.341], [1.162, 5.394, 23.441], [10.154, 3.182, 19.428], [0.867, 9.802, 19.142], [9.671, 9.897, 17.204], [6.412, 5.718, 21.62], [8.165, 8.202, 23.379], [6.407, 2.997, 21.44], [2.914, 5.714, 21.627], [2.74, 8.952, 19.433], [8.162, 6.835, 21.906], [6.45, 10.016, 17.519], [4.663, 5.399, 23.441], [1.138, 7.265, 19.801], [2.912, 9.493, 23.015], [1.141, 1.856, 19.954], [4.684, 0.876, 17.552], [1.158, 2.951, 23.398], [4.633, 9.74, 19.224], [5.912, 7.086, 17.834], [7.204, 4.732, 17.857], [6.414, 8.247, 21.427], [2.476, 8.212, 17.657], [8.36, 1.819, 19.561], [1.516, 4.212, 19.196], [1.328, 4.248, 16.265], [1.11, 9.414, 15.636], [4.665, 8.201, 23.379], [9.745, 4.822, 18.168], [6.434, 3.348, 19.325], [2.912, 10.969, 21.632], [6.447, 2.089, 17.767], [8.104, 9.531, 19.371], [4.662, 6.833, 21.906], [1.15, 10.789, 17.214], [8.221, 4.293, 20.052], [5.33, 10.039, 14.951], [1.021, 1.471, 15.334], [3.485, 4.316, 15.798], [3.702, 2.744, 17.358], [1.408, 10.464, 13.732], [8.314, 7.818, 14.969], [7.759, 9.688, 13.811], [4.898, 4.69, 19.184], [6.948, 3.152, 15.467], [2.764, 0.671, 18.407], [1.214, 5.974, 17.86], [9.245, 5.405, 13.451], [5.246, 9.535, 12.023], [8.571, 1.789, 16.19], [6.624, 6.555, 15.338], [5.457, 1.472, 15.492], [5.564, 4.827, 15.586]]}, "notes_on_the_results": {"known_limit": "Where our DFT code holds a lanthanide's 4f shell in the core, it uses pslibrary's PAW files with an added f projector. That projector was set by agreement with VASP, so a repeat in VASP isn't wholly independent. "}, "run_times": ["melt and quench of 2 cells with the learned potential PET-MAD, 64 runs (162 atoms): 2,277 to 5,205 s each on 4 vCPUs (AMD EPYC, Intel Xeon).", "r²SCAN relaxation in our DFT code, 122 runs (162 atoms): 187 to 1,549 s each on 16 vCPUs (AMD EPYC, Intel Xeon).", "HSE06 single point in our DFT code, 3 runs (162 atoms): 560 to 1,473 s each on 16 vCPUs (AMD EPYC, Intel Xeon)."]}